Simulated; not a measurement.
{"formula": "FeSbTe", "space_group": "Pmn2_1", "property": "Mössbauer parameters", "of": {"nucleus": "121Sb"}, "method": {"name": "r²SCAN", "program": "dft", "known_error": "In our tests its isomer shifts missed 16 measured ones by 0.5 mm/s on average, and its quadrupole couplings missed 83 measured ones of various elements, three of them Sb's, by 10% in the median."}, "notes": ["The parameters are for atoms at rest. Velocities are for the γ ray of 37.13 keV. The coupling is eQVzz, for the ground level's tabulated quadrupole moment Q of −543 mb (Stone, IAEA, INDC(NDS)-0833, 2021).", "The hyperfine field rests on the calculated magnetic order, leaves out its orbital and dipolar parts, and isn't given as a value. At Sb in Pd₂MnSb it was 15% too large (Phys. Rev. C 13, OSTI 7362589).", "The isomer shift is against InSb, from the density at the nucleus by a straight line that is fitted to the measured shifts of 16 sites. In our tests that line put InSb itself at +0.47 mm/s, and not at zero. How well it ranks similar crystals hasn't been tested.", "Spin–orbit coupling is left out, which can move the gradients at and beside Sb and Te. In our tests it moved some heavy elements' by next to nothing, and Bi's in Bi₂Se₃ by over half.", "The gradients are those of the magnetic state, whose order, uneven filling of the orbitals or slight distortion can give a site a gradient or an asymmetry that the structure's symmetry forbids.", "The remaining notes are on the crystal's structure and ground state.", "r²SCAN can give a metal moments that are too large, or that the real one lacks, and can choose the wrong order."], "caution": "The crystal's structure or ground state is in some doubt; see the notes after the results.", "values": {"sites": {"Sb": {"isomer_shift_mm_per_s": -0.56, "quadrupole_coupling_mm_per_s": -12.25, "Vzz_1e21_V_per_m2": 27.9, "asymmetry": 0.71, "Vzz_axis": "at 79° to its shortest bond (to Fe)", "contact_hyperfine_field_T": null}}}, "structure": {"cell": {"a": 3.664, "b": 6.412, "c": 5.455}, "sites": [["Fe", "2a", 0, 0.2474, 0], ["Sb", "2a", 0, 0.603, 0.2119], ["Te", "2a", 0, 0.8868, 0.7979]], "relaxed_in": "r²SCAN", "starting_structure": "a calculated one from the Open Quantum Materials Database"}, "ground_state": {"method": "r²SCAN", "program": "dft", "energy_above_hull_meV_per_atom": 78, "magnetic_order": "antiferromagnetic"}, "notes_on_the_results": {"notes": ["At Sb the calculation gives a contact hyperfine field of size 6.2 T.", "By Löwdin's projections, Sb's valence shell holds 1.73 s and 3.36 p electrons, of which the p orbital along the axis of Vzz holds 0.95 electrons, and the two across it 1.21 each on average. These counts move charge from anions to cations, so they compare only between sites with like neighbours, and to about 0.03 electron. In our tests such counts followed large changes of a gradient, but not always those of about 10%. In a few test crystals an s electron was worth about −19 mm/s of shift, and a p electron +1.", "The remaining notes are on the crystal's structure and ground state.", "The ground state's bands, in r²SCAN, touch or overlap only slightly, and that functional can close a real gap."]}, "run_times": {"this_property": ["r²SCAN single point with electric field gradients, 2 runs (6 atoms, spin-polarised): 2.2 min (1,456 k-points) and 6.2 min (3,146 k-points) on 16 vCPUs (Intel Xeon).", "r²SCAN single point (6 atoms, 672 k-points, spin-polarised): 51 s on 16 vCPUs (AMD EPYC).", "Together these used 2.5 vCPU-hours."]}}